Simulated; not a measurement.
{"formula": "BaHg2F6", "space_group": "P-31m", "property": "orbital make-up of the electronic states", "method": {"name": "r²SCAN, with Löwdin's projections of the states", "program": "our DFT code", "known_error": "In our tests on 61 crystals, our DFT code and VASP agreed within 0.05 eV on a centre and 1 point on a share nine times in ten, but another choice of orbitals often changes a share by 10 to 60% of itself, and typically moves a centre by 0.1 eV, or by 0.3 for an early metal's d and 0.7 for a metal's p."}, "notes": ["Our DFT code projects the states on free atoms' orbitals, made orthogonal by Löwdin's method, and our own script averages over energy, so counts and shares are approximate.", "A shell's centre is the mean energy of the middle 80% of its filled states, over all its element's atoms, and its marks are the means around their 10% and 90% points. Its count includes its share of the bonds, so a formally empty shell has one too.", "What a shell has below the lowest energy that is counted, as in the 2s bands of N, O and F, is left out, so its count can be short.", "Energies are from the valence-band top, and states are counted down to −12 eV, or −17 for Ba 5p and Hg 5d. A shell may have gaps between its marks, so its centre is a mean and needn't be a level. Weight in a distant band can pull a mark far out, and the centre too.", "The shares of the highest filled and the lowest empty state are means over any states that are degenerate with them. Those within 0.3 eV can differ, since a flatter band nearby can outweigh that state.", "The empty d shell of Ba is projected on for the shares, and not for the counts.", "The d shell of Ba is wide enough to take in part of the neighbours' states, so its weight in the filled states can be too high.", "These states are calculated without spin–orbit coupling, which would split Ba 5p and Hg 5d.", "The remaining notes are on the crystal's structure and ground state.", "The gap of a halide in r²SCAN is typically 25 to 35% too narrow, by our tests.", "With spin–orbit coupling a gap in r²SCAN is usually too narrow, so it needn't be nearer the real one than the gap without."], "caution": "Some of these results are doubtful; see the notes after them.", "structure": {"cell": {"a": 6.069, "c": 5.43}, "sites": [["Ba", "1a", 0, 0, 0], ["Hg", "2d", "1/3", "2/3", 0.5], ["F", "6k", 0.3507, 0, 0.2789]], "relaxed_in": "r²SCAN", "starting_structure": "a calculated one from the Alexandria database"}, "values": {"filled_shells": {"Ba 5p": {"electrons_per_atom": 5.9, "centre_eV": -9.45, "lower_mark_eV": -9.5, "upper_mark_eV": -8.3}, "Hg 5d": {"electrons_per_atom": 9.9, "centre_eV": -3.59, "lower_mark_eV": -4.8, "upper_mark_eV": -0.7}, "F 2p": {"electrons_per_atom": 5.8, "centre_eV": -2.14, "lower_mark_eV": -4.4, "upper_mark_eV": -0.5}}, "shares_within_0.3_eV_of_the_valence_band_top_percent": {"F 2p": 65, "Hg 5d": 33, "Ba 5d": 1, "the rest": 1}, "shares_within_0.3_eV_of_the_conduction_band_bottom_percent": {"F 2p": 18, "the rest": 82}, "shares_of_the_highest_filled_state_percent": {"F 2p": 66, "Hg 5d": 34}, "shares_of_the_lowest_empty_state_percent": {"F 2p": 16, "the rest": 84}}, "ground_state": {"method": "r²SCAN", "program": "our DFT code", "energy_above_hull_meV_per_atom": 75, "magnetic_order": "none"}, "notes_on_the_results": {"notes": ["The highest energy at which Ba 5p holds most of the states is −9.37 eV, and the next band begins 4.45 eV above that.", "The rest of the states lies in shells that aren't named, such as most elements' outer s, or in no orbital, as between the atoms. At the conduction-band bottom it is so large that the named shells are a poor description. Most metals' empty p shells aren't projected on, so their neighbours' counts and shares take in part of that weight."]}, "run_times": {"this_property": ["Our DFT code, r²SCAN single point with density of states, 2 runs (9 atoms, 5×5×5 k-mesh, 1,210-point k-mesh for the density of states): 7 to 9 s each on 16 vCPUs (Intel Xeon).", "Of these, the runs added for the analysis of the shells (methods run: r²SCAN) used 1.9 vCPU-minutes.", "Of these, the runs added for the analysis of the band edges (methods run: r²SCAN) used 2.4 vCPU-minutes.", "A calculation may also rest on runs that weren't added for it."]}}